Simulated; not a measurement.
{"formula": "Ta5Ge3", "space_group": "I4/mcm", "property": "surface energy and work function", "of": {"face": "(0 0 1)", "terminations": ["TaGe2, with 2 Ta at 1.85 Å beneath it as cut", "2 Ta, with Ge at 1.16 Å beneath it as cut"]}, "method": {"name": "r²SCAN on a slab", "program": "dft", "known_error": "In our r²SCAN tests, work functions were 0.2 eV too low on average and up to 0.7 (37 faces of 16 crystals), and five elements' mean surface energies within 21% of measurement; compounds' are untested."}, "notes": ["The surface stress is rough: in our test on one face of a metal, it went from 0.8 to 1.9 N/m with the mesh and the thickness.", "The cut breaks 31.9 Ta–Ge (2.66 to 3.01 Å) and 18.2 Ta–Ta (3.10 Å) bonds per nm², for the two new faces together.", "The slab's two sides differ, so its energy and stress are their means, and any pair of numbers is in the order of the terminations.", "The slab is bare and stoichiometric. A learned potential (PET-OMat) chose its cut and starting positions, from which r²SCAN relaxed it, with its middle held. A reconstruction may have been missed, and no other thickness was tried.", "The values leave out spin–orbit coupling."], "values": {"mean_surface_energy_J_per_m2": 2.62, "work_function_eV": [4.71, 4.06], "mean_tensile_surface_stress_averaged_over_directions_N_per_m": 2.3, "outer_atoms_move_out_from_slab_middle_A": [{"Ta": -0.19, "Ge": 0.13}, {"Ta": -0.15}]}, "structure": {"cell": {"a": 6.627, "c": 12.023}, "sites": [["Ta", "4c", 0, 0, 0], ["Ta", "16l", 0.1608, 0.6608, 0.1539], ["Ge", "4a", 0, 0, 0.25], ["Ge", "8h", 0.364, 0.864, 0]], "relaxed_in": "r²SCAN", "starting_structure": "a calculated one from the Materials Project", "slab": {"atoms": 32, "thickness_A": 12.0, "surface_cell": {"a": 6.63, "b": 6.63, "gamma": 90.0}}}, "ground_state": {"method": "r²SCAN", "program": "dft", "energy_above_hull_meV_per_atom": 0, "magnetic_order": "none"}, "run_times": {"this_property": ["The learned potential PET-OMat, first guess at the structure, which DFT may not use (16 atoms): 10 s on 4 vCPUs (AMD EPYC).", "The learned potential PET-OMat, screening and relaxations of candidate slabs, 3 runs (at most 112 atoms): from 51 s (1 face) to 2.9 min (13 faces) on 16 vCPUs, summing to 4.9 min.", "r²SCAN relaxation in a fixed cell, 3 runs (cell with vacuum): from 25 s (32 atoms, 36 k-points, 5 steps) to 99 s (64 atoms, 18 k-points, 6 steps) on 16 vCPUs (AMD EPYC), summing to 3.6 min.", "r²SCAN single point, 3 runs: from 89 s (16 atoms, 864 k-points) to 5.2 min (32 atoms, 432 k-points) on 4 vCPUs (AMD EPYC), summing to 11 min.", "r²SCAN single point, 3 runs: from 19 s (32 atoms, 81 k-points, cell with vacuum) to 93 s (64 atoms, 36 k-points, cell with vacuum) on 16 vCPUs (AMD EPYC), summing to 2.2 min.", "Together these used 3.6 vCPU-hours.", "These runs were for 3 cuts of its faces together."]}}